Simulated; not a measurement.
{"formula": "Al(OH)3", "space_group": "P2_12_12_1", "property": "large polarons", "method": {"name": "r²SCAN, by Fröhlich's model and Feynman's solution of it, from the band masses, the Born charges and the vibrations at Γ", "program": "dft", "known_error": "In our tests on six simple semiconductors and halides, the electrons' coupling lay within 20% of the value that follows from measurements in five (listed by Devreese, arXiv:cond-mat/0004497) and was half of it in CuCl (whose measured phonon we took from memory), and holes, edges of d or f bands and compounds of Pb, Bi or Po weren't tested."}, "notes": ["Masses are in electron masses, at the polar phonons' energy from each band edge, and α is the Fröhlich coupling. The model leaves out short-range forces, which can trap a carrier whatever its α.", "Here k is in the reciprocal vectors of the cell that is given.", "The remaining notes are on the crystal's structure and ground state.", "The gap in r²SCAN is typically 20 to 30% too narrow, by our tests."], "values": {"electron_frohlich_coupling": 1.73, "electron_polaron_binding_meV": 176, "electron_polaron_mass_m_e": 0.6, "hole_frohlich_coupling": null, "hole_polaron_binding_meV": null, "hole_polaron_mass_m_e": null, "mean_longitudinal_polar_phonon_meV": 100}, "structure": {"cell": {"a": 5.055, "b": 5.12, "c": 7.238}, "sites": [["Al", "4a", 0.2477, -0.0002, 0.4995], ["O", "4a", 0.07, 0.3163, 0.4373], ["O", "4a", 0.0826, 0.3194, 0.0569], ["O", "4a", 0.1352, 0.0357, 0.75], ["H", "4a", 0.0362, 0.1987, 0.7531], ["H", "4a", 0.0779, 0.3294, 0.3017], ["H", "4a", 0.2112, 0.4556, 0.0222]], "relaxed_in": "r²SCAN", "starting_structure": "a calculated one from the Materials Project"}, "ground_state": {"method": "r²SCAN", "program": "dft", "energy_above_hull_meV_per_atom": 0, "magnetic_order": "none"}, "notes_on_the_results": {"notes": ["ε∞ is 2.70 and ε₀ is 6.48, and 1/ε∞ − 1/ε₀, as a mean over directions, is 0.216. The longitudinal polar modes that screen most lie between 52 and 162 meV. One mean stands for them only roughly.", "Electrons, at Γ: the conductivity mass is 0.43, and α uses ⟨√m⟩² = 0.43. Summed over the polar modes, α is 1.73, and with a mean phonon of 100 meV the length √(ħ/2mω) is 9.4 Å. The polaron is bound by 176 meV, and its mass is 0.60.", "Holes, at a point near k = (0, 0.23, 0): the conductivity mass is 5.4, and α uses ⟨√m⟩² = 7.4, over 2 bands. Summed over the polar modes, α is 7.11, and with a mean phonon of 100 meV the length √(ħ/2mω) is 2.3 Å. The polaron is bound by 827 meV, and its mass is 360. With the band's anisotropy, the coupling is taken to add to the polaron's mass as α = 9.10 would in a round band. The bands' mixing, which is left out, would make the polaron heavier. By direction and band, the masses run from about 1.6 to 17 or more, so one mass stands for them only roughly. The polaron's binding and mass are unsure, since so strongly coupled a carrier may well trap itself and hop, which a large polaron's model doesn't describe. None of these numbers for the holes counts as a value, since in r²SCAN another valley at the zone-boundary point k = (0.5, 0, 0.5), or a flat stretch of the band, lies within 0.05 eV of their edge, and the model leaves that out."]}, "run_times": {"this_property": ["r²SCAN DFPT Γ-point phonons, permittivity and Born charges with their ground state (28 atoms, 72 k-points, further k-points of its own for the field's response): 46 s on 16 vCPUs (AMD EPYC).", "r²SCAN single point with band energies, 2 runs (28 atoms, 72 k-points): 8 s (bands at 56 k-points) and 14 s (bands at 98 k-points) on 16 vCPUs (AMD EPYC).", "r²SCAN single point with band energies, 3 runs (28 atoms, 72 k-points): from 14 s (bands at 4 k-points) to 22 s (bands at 20 k-points) on 4 vCPUs (AMD EPYC), summing to 51 s.", "Together these used 22 vCPU-minutes."]}}